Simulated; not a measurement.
{"material": "ZnO with Mg on 25% of the cation sites, stress-free", "wanted": "its permittivity, stiffness and piezoelectric constants", "series": ["ZnO with n Mg on cation sites, in a cell of 48 formula units, stress-free: the number n changes", "Wurtzites with 12 Mg on cation sites, in a cell of 48 formula units, stress-free: the host changes", "ZnO with 12 X on cation sites, in a cell of 48 formula units, stress-free: the element X changes", "ZnO with 12 Mg on cation sites, in a cell of 48 formula units, stress-free: the dopants' arrangement changes"], "method": "Plane-wave PAW DFT in our DFT code, at 0 K, in a neutral periodic cell of 48 formula units, Zn36Mg12O48, with a smooth cutoff centred at 570 eV (510 in HSE06). Structures were searched with the learned potential PET-MAD, and relaxed on the forces of r²SCAN+rVV10. The cations are in one fixed quasi-random arrangement. The cell's a and c are relaxed, and it keeps its hexagonal shape. Values in r²SCAN, PBEsol, LDA and HSE06 are each relaxed again in that functional, on its own lattice. Gaps are between the last filled and the first empty level on four k-points that include Γ, after a search for lower electronic states. Optical permittivities and Born charges are by perturbation theory, on k-points that our DFT code refines. The ions' harmonic response, the stiffness and the Berry phases are by finite differences on a shifted 2×2×2 k-mesh, and in HSE06 on those four points.", "definitions": "Permittivities are relative and at fixed strain, stiffnesses are at fixed field, and piezoelectric constants are the proper ones. All are those of one domain, with no part from moving walls, hopping defects or a change of phase. Axis 3 is c, from a cation to the anion that it bonds along c, and the tensors are averaged about it. d33f = e33/C33 and e31f = e31 − e33·C13/C33 are a clamped film's, kt² = e33²/(e33² + ε₀·ε33·C33), and the sound speed is the longitudinal one at open circuit. The effective polar frequency is that at which one vibration with all the Born charges' strength would give the ions' part of the permittivity. The shifts are means along axis 3, for a field or a strain along it, and linearity is tested only there. Coordinations are Hoppe's effective ones.", "known_errors": ["Mean errors of r²SCAN+rVV10 against measurements at room temperature, with marks that were set beforehand: undoped wurtzites' stiffness, 5% on 15 values (mark 10%); undoped wurtzites' piezoelectric constants, 17% on 6 values (mark 20%); undoped wurtzites' static permittivity, 8% on 5 values (mark 15%); d33 in wurtzite alloys other than AlScN, 57% on 4 values (mark 30%), which misses; their gain in d33, 37% on 6 changes with doping (mark 50%); wurtzites' optical permittivity, 12% on 11 values (mark 10%) and 37% on 5 changes with doping (mark 50%), which misses.", "For ZnO and its alloys alone, the sizes were off by these amounts: static permittivity +12 to +18% (2 values); constants e +9 to +43% (3 values); constants d +71 to +122% (2 values); stiffness −19 to +14% (5 values); optical permittivity +13 to +20% (7 values).", "Most alloys' measured values are films' or resonators', and laboratories differ by up to about half, so that error may not all be the method's. Strained films, GaN's piezoelectric constants and hosts other than AlN, GaN and ZnO weren't checked against measurements.", "Against denser k-meshes, in three alloys, the semilocal permittivities, stiffnesses and e33 moved by 0.2% at most, and the shears' e by under 2%.", "In 8 polar cells VASP, along our DFT code's patterns of shifts, differed on average by 12.6% in the ions' part of ε33, 1.2% in e33 and 0.3% in C33.", "In 12 nitride alloys, the standard deviation between two or three quasi-random arrangements was 0 to 8% in e33, 1 to 12% in d33f and 0 to 5% in ε33."], "phases": {"wurtzite": {"static_permittivity_33": {"r²SCAN+rVV10": 8.5, "r²SCAN": 8.61, "PBEsol": 9.39, "LDA": 8.81, "HSE06": 8.29}, "static_permittivity_11": {"r²SCAN+rVV10": 7.57, "r²SCAN": 7.65, "PBEsol": 8.38, "LDA": 7.92, "HSE06": 7.3}, "optical_permittivity_33": {"r²SCAN+rVV10": 3.88, "r²SCAN": 3.84, "PBEsol": 4.4, "LDA": 4.28, "HSE06": 3.48}, "optical_permittivity_11": {"r²SCAN+rVV10": 3.8, "r²SCAN": 3.77, "PBEsol": 4.3, "LDA": 4.19, "HSE06": 3.42}, "e33_C_per_m2": {"r²SCAN+rVV10": 1.41, "r²SCAN": 1.35, "PBEsol": 1.34, "LDA": 1.4, "HSE06": 1.27}, "e31_C_per_m2": {"r²SCAN+rVV10": -0.66, "r²SCAN": -0.63, "PBEsol": -0.64, "LDA": -0.68, "HSE06": -0.58}, "e15_C_per_m2": {"r²SCAN+rVV10": -0.5, "r²SCAN": -0.47, "PBEsol": -0.48, "LDA": -0.51, "HSE06": -0.43}, "d33_pm_per_V": {"r²SCAN+rVV10": 14.3, "r²SCAN": 13.2, "PBEsol": 13.7, "LDA": 13.7, "HSE06": 11.6}, "d31_pm_per_V": {"r²SCAN+rVV10": -6.8, "r²SCAN": -6.2, "PBEsol": -6.5, "LDA": -6.6, "HSE06": -5.4}, "d15_pm_per_V": {"r²SCAN+rVV10": -12.2, "r²SCAN": -11.2, "PBEsol": -12.2, "LDA": -12.5, "HSE06": -9.4}, "d33f_pm_per_V": {"r²SCAN+rVV10": 6.9, "r²SCAN": 6.63, "PBEsol": 6.79, "LDA": 6.53, "HSE06": 6.24}, "e31f_C_per_m2": {"r²SCAN+rVV10": -1.43, "r²SCAN": -1.34, "PBEsol": -1.34, "LDA": -1.44, "HSE06": -1.21}, "thickness_coupling_kt2_percent": {"r²SCAN+rVV10": 11.4, "r²SCAN": 10.5, "PBEsol": 9.9, "LDA": 10.5, "HSE06": 9.7}, "C33_GPa": {"r²SCAN+rVV10": 204, "r²SCAN": 203, "PBEsol": 197, "LDA": 215, "HSE06": 204}, "C11_GPa": {"r²SCAN+rVV10": 208, "r²SCAN": 207, "PBEsol": 198, "LDA": 215, "HSE06": 210}, "C12_GPa": {"r²SCAN+rVV10": 126, "r²SCAN": 122, "PBEsol": 117, "LDA": 131, "HSE06": 116}, "C13_GPa": {"r²SCAN+rVV10": 112, "r²SCAN": 107, "PBEsol": 104, "LDA": 117, "HSE06": 101}, "C44_GPa": {"r²SCAN+rVV10": 41, "r²SCAN": 42, "PBEsol": 39, "LDA": 41, "HSE06": 46}, "sound_speed_along_c_km_per_s": {"r²SCAN+rVV10": 6.76, "r²SCAN": 6.74, "PBEsol": 6.61, "LDA": 6.8, "HSE06": 6.74}, "gap_eV": {"r²SCAN+rVV10": 1.82, "r²SCAN": 1.87, "PBEsol": 1.29, "LDA": 1.4, "HSE06": 3.1}, "lattice_constants_A": {"r²SCAN+rVV10": [3.235, 5.169], "r²SCAN": [3.244, 5.185], "PBEsol": [3.24, 5.189], "LDA": [3.2, 5.129], "HSE06": [3.253, 5.193]}, "what_explains_them_in_r²SCAN+rVV10": {"c_over_a": 1.598, "mean_u": 0.3821, "least_and_most_buckling_of_a_column_A": [0.6, 0.62], "volume_per_cation_site_A3": 23.42, "density_g_per_cm3": 5.041, "by_element": {"Zn": {"coordination": 4.0, "bond_A": 1.97, "bader_charge_e": 1.28, "born_charge_11_33_e": [2.03, 2.08], "shift_against_O_pm_per_MV_per_cm": 0.3, "shift_against_O_pm_per_percent_of_strain": 1.35}, "Mg": {"coordination": 4.0, "bond_A": 1.96, "bader_charge_e": 1.73, "born_charge_11_33_e": [1.9, 1.96], "shift_against_O_pm_per_MV_per_cm": 0.25, "shift_against_O_pm_per_percent_of_strain": 1.47}, "O": {"coordination": 4.0, "bond_A": 1.967, "bader_charge_e": -1.39, "born_charge_11_33_e": [-2.0, -2.05]}}, "effective_polar_frequency_11_33_per_cm": [432, 401], "ions'_part_of_the_permittivity_33": {"linear": 4.63, "between fields of ±1 MV/cm": 4.63}, "with_the_ions_clamped": {"e33_C_per_m2": -0.54, "C33_GPa": 299}, "ions'_part_of_e33_C_per_m2": {"linear": 1.95, "between strains of ±0.5%": 1.95}}}}, "changes": {"from": "ZnO, stress-free", "the wurtzite phase's static permittivity along c": {"r²SCAN+rVV10": -1.02, "r²SCAN": -1.04, "PBEsol": -1.47, "LDA": -1.3, "HSE06": -0.75, "methods_agree_on_the_sign": "yes"}, "the wurtzite phase's e33, in C/m²": {"r²SCAN+rVV10": 0.08, "r²SCAN": 0.09, "PBEsol": 0.09, "LDA": 0.08, "HSE06": 0.11, "methods_agree_on_the_sign": "yes"}, "the wurtzite phase's d33 with its plane clamped, in pm/V": {"r²SCAN+rVV10": 0.95, "r²SCAN": 0.92, "PBEsol": 1.04, "LDA": 1.02, "HSE06": 0.94, "methods_agree_on_the_sign": "yes"}, "the wurtzite phase's thickness coupling kt², in %": {"r²SCAN+rVV10": 2.8, "r²SCAN": 2.7, "PBEsol": 3.0, "LDA": 3.0, "HSE06": 2.6, "methods_agree_on_the_sign": "yes"}, "the wurtzite phase's C33, in GPa": {"r²SCAN+rVV10": -19, "r²SCAN": -18, "PBEsol": -20, "LDA": -24, "HSE06": -15, "methods_agree_on_the_sign": "yes"}}, "r²SCAN+rVV10_structure_of_the_wurtzite_phase": {"cell_A": [[9.705, 0.0, 0.0], [0.0, 11.206, 0.0], [0.0, 0.0, 10.338]], "fractional_positions": {"Zn": "0.0007 0.9995 0.9985; 0.1686 0.2496 0.9993; 0.9998 0.1663 0.2491; 0.1667 0.4166 0.2490; 0.9997 0.9995 0.4993; 0.1655 0.2508 0.4996; 0.9999 0.1681 0.7493; 0.1684 0.4174 0.7496; 0.0004 0.4996 0.9999; 0.0009 0.6675 0.2494; 0.1658 0.9160 0.2505; 0.9991 0.4987 0.4994; 0.1659 0.7501 0.5013; 0.9989 0.6664 0.7493; 0.1664 0.9170 0.7504; 0.3340 0.1672 0.2528; 0.5013 0.4158 0.2518; 0.5010 0.2500 0.5018; 0.3352 0.5009 0.0019; 0.4982 0.7512 0.0003; 0.5008 0.9167 0.2502; 0.5009 0.7497 0.5005; 0.4990 0.9158 0.7511; 0.8327 0.2482 0.9996; 0.6666 0.1653 0.2504; 0.6667 0.9991 0.5011; 0.8331 0.2502 0.5001; 0.6665 0.1674 0.7508; 0.8338 0.4176 0.7512; 0.6648 0.4999 0.0010; 0.8343 0.7496 0.9997; 0.8333 0.9167 0.2495; 0.6687 0.5004 0.5006; 0.8326 0.7494 0.4993; 0.6674 0.6675 0.7507; 0.8345 0.9167 0.7497", "Mg": "0.1646 0.7500 0.9990; 0.3318 0.0010 0.0005; 0.4996 0.2514 0.0000; 0.3333 0.9987 0.4998; 0.3328 0.1661 0.7495; 0.5007 0.4178 0.7489; 0.3323 0.6686 0.2507; 0.3324 0.5000 0.4996; 0.3332 0.6659 0.7503; 0.6678 0.9991 0.9981; 0.8332 0.4157 0.2481; 0.6662 0.6673 0.2480", "O": "0.0000 0.9998 0.1901; 0.1672 0.2496 0.1908; 0.9996 0.1664 0.4405; 0.1669 0.4169 0.4405; 0.0002 0.0009 0.6905; 0.1673 0.2503 0.6911; 0.0006 0.1668 0.9406; 0.1680 0.4170 0.9413; 0.9994 0.4998 0.1911; 0.1670 0.7500 0.1889; 0.9999 0.6662 0.4409; 0.1669 0.9165 0.4414; 0.0004 0.4996 0.6906; 0.1670 0.7496 0.6928; 0.9998 0.6659 0.9403; 0.1675 0.9161 0.9416; 0.3331 0.0004 0.1914; 0.5001 0.2499 0.1903; 0.3335 0.1658 0.4439; 0.5000 0.4170 0.4435; 0.3331 0.0003 0.6901; 0.4990 0.2508 0.6935; 0.3350 0.1664 0.9397; 0.4997 0.4166 0.9392; 0.3344 0.5014 0.1936; 0.4992 0.7497 0.1918; 0.3329 0.6664 0.4411; 0.4998 0.9166 0.4415; 0.3349 0.5008 0.6895; 0.4994 0.7493 0.6918; 0.3315 0.6673 0.9407; 0.4990 0.9183 0.9424; 0.6668 0.9995 0.1885; 0.8330 0.2496 0.1909; 0.6666 0.1659 0.4415; 0.8332 0.4161 0.4383; 0.6665 0.9999 0.6926; 0.8328 0.2508 0.6910; 0.6651 0.1660 0.9422; 0.8328 0.4162 0.9425; 0.6673 0.5003 0.1921; 0.8331 0.7497 0.1910; 0.6665 0.6664 0.4384; 0.8331 0.9164 0.4406; 0.6673 0.5007 0.6916; 0.8332 0.7504 0.6901; 0.6658 0.6672 0.9423; 0.8337 0.9163 0.9406"}}, "run_times": ["one phase's search with PET-MAD, and its r²SCAN+rVV10 relaxations in our DFT code (96 atoms): 113 s on 4 vCPUs (AMD EPYC).", "one phase's search with PET-MAD, and its r²SCAN+rVV10 relaxations in our DFT code (96 atoms): 92 s on 8 vCPUs (AMD EPYC).", "r²SCAN+rVV10 relaxations and responses to fields and strains, for 1 phase, in our DFT code (96 atoms): 4,435 s on 8 vCPUs (AMD EPYC).", "the phases relaxed again in r²SCAN, in our DFT code, with steps from PET-MAD (96 atoms): 42 s on 4 vCPUs (AMD EPYC).", "r²SCAN relaxations and responses to fields and strains, for 1 phase, in our DFT code (96 atoms): 82 s on one H200.", "the phases relaxed again in PBEsol, in our DFT code, with steps from PET-MAD (96 atoms): 38 s on 4 vCPUs (AMD EPYC).", "PBEsol relaxations and responses to fields and strains, for 1 phase, in our DFT code (96 atoms): 75 s on one H200.", "the phases relaxed again in LDA, in our DFT code, with steps from PET-MAD (96 atoms): 45 s on 4 vCPUs (AMD EPYC).", "LDA relaxations and responses to fields and strains, for 1 phase, in our DFT code (96 atoms): 60 s on one H200.", "HSE06 relaxations and responses to fields and strains, for 1 phase, in our DFT code (96 atoms): 202 s on one H200."]}